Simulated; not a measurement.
{"material": "amorphous SiO₂/largely crystalline HfO₂ with an oxide layer of 75% P and 25% Ta", "family": "dipole layers between amorphous silica and largely crystalline hafnia", "design": {"dopant": "Ta", "codopant": "P", "share": 75}, "added_cations_1e14_per_cm2": {"P": 5.44, "Ta": 1.81}, "method": "Learned potentials made this structure. NEP89 quenched the two films, and PET-MAD relaxed them, and then, with every mass set to 25 u, melted the middle of the stack at 5000 K, held it at 3200 K for 4.5 ps, cooled it to 1400 K in 9 ps and then to 100 K, and relaxed it. r²SCAN at 500 eV (PAW, Γ point, dipole correction) then relaxed it for up to 12 steps, towards 0.12 eV/Å. Atoms tagged 0 stayed where the potentials put them, and those tagged 2 moved as one body. The undoped stacks' and crystalline oxides' values were calculated beforehand in the DFT code, with the same PAW files. A threshold shift is the vacuum step of a blank, which is the same stack with a layer of HfO₂, less this stack's. In trials with P alone, no chain of bonds joined the silica to the hafnia in 3 of 16 cells. The shift of such a cell is that of two separate faces with the oxide between them, and not of a bonded gate stack.", "check_against_measurements": "This method missed its check: for six elements, differences between mean shifts were 0.32 V off, where 0.25 was allowed and predicting no change gives 0.44. That supports a large change's direction, and not its size. The other quantities are unchecked.", "limits": "There is no silicon channel, gate metal or fixed charge, and the layer was put at the interface by hand. The potentials have no explicit long-range electrostatics. PET-MAD's energies favour large dipoles more than r²SCAN's do, so it probably exaggerates differences between layers. The slab's free faces can set its gap. The melt's height is fixed by an assumed volume for each oxide, which the added thickness mostly repeats.", "note": "This is one small glass. Its step scatters from glass to glass by 0.6 to 1.2 V, depending on the layer, so only the mean of many is a prediction. A state's shares are as the DFT code divides it among the atoms, and another division would give other shares.", "zero_of_the_shifts": "The blank only adds HfO₂ to HfO₂, which should shift nothing, yet its vacuum step lies 0.26 ± 0.05 V from that of the stack with no layer, for an unknown cause. So the zero of these shifts is unsure by about that much, and those from the blank were mostly more negative than the measured ones.", "r2SCAN": {"vacuum_step_hafnia_less_silica_eV": 1.02, "slab_gap_eV": 2.498, "highest_filled_state_shares": {"O": 0.95, "Si": 0.0, "Hf": 0.05, "P": 0.0, "Ta": 0.0}, "lowest_empty_state_shares": {"O": 0.36, "Si": 0.01, "Hf": 0.01, "P": 0.02, "Ta": 0.6}, "threshold_shift_V": -2.842, "largest_force_left_eV_per_angstrom": 0.101, "dopants": {"P": {"effective_coordination_number": 3.93, "oxygen_bond_angstrom": 1.535, "share_of_its_oxygens_on_Si": 0.17, "share_of_its_oxygens_on_Hf": 0.75}, "Ta": {"effective_coordination_number": 4.11, "oxygen_bond_angstrom": 1.891, "share_of_its_oxygens_on_Si": 0.11, "share_of_its_oxygens_on_Hf": 0.56}}, "Si_O_Si_bridges": 45, "oxygens_on_one_Si": 6, "O_O_bonds": 0}, "structure_from_the_learned_potentials": {"cell_angstrom": [10.5, 10.5, 30.0], "elements": "O O Si O O O O O O Si Si Si Si O O Si O Si O O O Si Si O O Si O O Si O O O O Si O Si Si O O Si O O O O O O O O Si O O O Si O O O O Si Si Si Si O Si Si O O O O O Si O O Hf O O Hf O Hf Hf O O O Hf Hf O O Hf O Hf O Hf O O O Hf O Hf O O O O O Hf O O O O O O O O O O O O O O O O Hf O O Hf Hf O O O Hf O O Hf Hf O O O Hf O O Hf Hf O Hf Hf Hf O O P O O P O Ta O O O P O O O O O O O P P O O O P O O Ta", "tags": "1100100101001000111011101110101010011110011010010110010101100001001110102121212121212111222222121111122122221112111121111112112222112222122121221111111111111111111111111111", "positions_angstrom": [[1.879, 10.217, 14.282], [4.365, 8.451, 9.791], [0.344, 5.976, 6.102], [9.718, 9.804, 5.29], [6.311, 3.22, 10.354], [4.152, 6.838, 7.789], [7.251, 0.693, 5.175], [0.141, 4.351, 12.626], [0.529, 8.757, 7.409], [6.863, 10.212, 11.297], [0.458, 9.596, 8.781], [3.5, 6.407, 6.362], [6.898, 4.859, 13.287], [6.832, 5.11, 6.652], [0.654, 3.058, 7.833], [5.507, 4.121, 6.52], [6.851, 10.324, 9.677], [9.099, 8.486, 10.874], [8.2, 5.309, 9.133], [6.113, 8.684, 7.794], [2.45, 2.02, 9.642], [5.297, 4.205, 9.532], [7.383, 5.931, 10.364], [4.323, 5.068, 5.905], [1.268, 6.663, 14.385], [1.341, 8.897, 11.316], [2.158, 3.076, 12.041], [5.189, 3.599, 8.028], [0.911, 2.076, 9.097], [5.562, 2.706, 5.648], [5.69, 5.817, 13.902], [8.28, 10.356, 7.378], [6.921, 1.18, 11.951], [6.818, 10.139, 8.061], [4.544, 0.043, 5.258], [0.611, 0.226, 13.482], [3.227, 2.762, 10.854], [5.479, 9.513, 11.837], [9.571, 9.285, 9.555], [5.759, 1.071, 5.812], [3.595, 9.379, 7.409], [4.792, 7.02, 12.004], [5.854, 5.713, 9.828], [9.48, 6.137, 7.031], [4.427, 1.932, 11.551], [8.721, 3.647, 7.382], [3.735, 7.748, 5.4], [1.641, 9.081, 9.745], [0.486, 8.895, 5.775], [0.081, 2.499, 10.491], [7.962, 7.42, 10.466], [1.92, 6.02, 6.579], [4.563, 8.34, 8.213], [7.536, 5.376, 11.898], [1.916, 9.595, 5.33], [3.84, 4.136, 10.253], [0.292, 7.362, 5.205], [4.341, 8.477, 11.369], [5.969, 2.441, 11.74], [8.717, 0.44, 5.906], [3.476, 9.358, 5.78], [0.119, 4.393, 5.623], [10.071, 3.192, 6.617], [0.526, 2.849, 12.026], [9.642, 1.796, 5.905], [0.574, 0.648, 8.405], [2.806, 8.554, 11.926], [0.8, 10.285, 11.918], [6.201, 3.438, 12.996], [8.234, 5.179, 7.519], [8.226, 9.489, 11.805], [5.866, 0.78, 7.408], [6.621, 5.875, 23.299], [8.243, 4.75, 19.043], [4.872, 6.989, 23.008], [4.829, 2.836, 16.787], [6.62, 4.502, 24.771], [1.574, 4.576, 20.666], [1.374, 3.212, 24.399], [6.769, 5.52, 20.983], [3.123, 4.503, 24.77], [2.984, 7.602, 17.069], [8.372, 8.462, 24.395], [2.444, 8.567, 15.464], [1.375, 9.717, 22.812], [5.806, 7.892, 20.099], [8.171, 3.881, 20.83], [10.307, 0.488, 20.883], [3.121, 5.875, 23.296], [3.122, 9.752, 24.771], [10.122, 0.629, 23.295], [10.122, 4.505, 24.772], [3.122, 2.062, 24.825], [6.622, 7.312, 24.824], [4.248, 7.516, 18.551], [1.374, 4.466, 22.815], [9.809, 3.517, 18.318], [10.342, 3.541, 20.292], [6.432, 0.355, 21.207], [0.609, 9.735, 18.817], [8.394, 2.184, 19.396], [8.37, 4.467, 22.816], [8.372, 3.211, 24.398], [0.818, 6.152, 19.39], [10.122, 2.063, 24.823], [3.121, 7.311, 24.821], [4.872, 1.74, 23.008], [10.122, 7.314, 24.823], [9.164, 10.429, 16.623], [9.832, 5.804, 21.219], [7.848, 10.265, 18.732], [8.37, 9.716, 22.811], [0.024, 1.724, 18.028], [5.02, 10.494, 19.087], [5.293, 2.898, 18.666], [3.226, 5.688, 21.204], [8.372, 6.991, 23.007], [6.182, 9.844, 15.064], [2.751, 2.292, 16.884], [7.193, 9.476, 16.911], [5.909, 0.81, 16.906], [6.375, 2.977, 20.894], [1.52, 9.632, 20.627], [6.622, 0.626, 23.298], [5.016, 5.677, 18.926], [3.109, 0.243, 21.217], [10.121, 9.755, 24.764], [1.373, 8.462, 24.395], [4.872, 9.713, 22.814], [1.374, 1.743, 23.008], [6.438, 1.336, 19.494], [4.776, 4.316, 20.494], [4.873, 4.464, 22.813], [6.623, 2.062, 24.824], [6.623, 9.753, 24.77], [4.872, 8.459, 24.397], [6.118, 7.989, 17.651], [8.372, 1.742, 23.007], [3.122, 0.626, 23.299], [7.041, 6.483, 19.085], [1.372, 6.992, 23.006], [4.85, 9.543, 20.759], [10.121, 5.877, 23.299], [4.873, 3.21, 24.397], [3.553, 4.519, 16.589], [0.222, 8.085, 20.916], [7.667, 4.676, 16.082], [3.02, 3.414, 20.144], [6.421, 3.775, 16.036], [10.196, 6.89, 20.154], [3.143, 8.464, 19.941], [9.699, 0.421, 19.06], [8.483, 8.376, 15.66], [3.887, 9.923, 16.027], [9.802, 10.014, 14.208], [4.406, 6.479, 13.402], [3.354, 5.347, 13.167], [7.411, 5.91, 16.893], [0.193, 1.796, 13.207], [3.903, 7.536, 14.319], [8.9, 3.885, 16.505], [1.196, 4.198, 17.661], [8.949, 7.299, 19.351], [2.244, 3.707, 16.689], [5.093, 0.267, 15.625], [4.708, 1.59, 14.988], [1.566, 3.862, 15.232], [0.02, 7.904, 11.516], [9.666, 9.357, 15.636], [7.952, 4.949, 14.517], [0.487, 8.736, 16.041], [1.537, 5.034, 13.772]]}, "structure_after_r2SCAN": {"cell_angstrom": [10.5, 10.5, 30.0], "elements": "O O Si O O O O O O Si Si Si Si O O Si O Si O O O Si Si O O Si O O Si O O O O Si O Si Si O O Si O O O O O O O O Si O O O Si O O O O Si Si Si Si O Si Si O O O O O Si O O Hf O O Hf O Hf Hf O O O Hf Hf O O Hf O Hf O Hf O O O Hf O Hf O O O O O Hf O O O O O O O O O O O O O O O O Hf O O Hf Hf O O O Hf O O Hf Hf O O O Hf O O Hf Hf O Hf Hf Hf O O P O O P O Ta O O O P O O O O O O O P P O O O P O O Ta", "tags": "1100100101001000111011101110101010011110011010010110010101100001001110102121212121212111222222121111122122221112111121111112112222112222122121221111111111111111111111111111", "positions_angstrom": [[1.818, 10.293, 14.21], [4.34, 8.484, 9.775], [0.344, 5.976, 6.102], [9.718, 9.804, 5.29], [6.273, 3.231, 10.352], [4.152, 6.838, 7.789], [7.251, 0.693, 5.175], [0.068, 4.424, 12.512], [0.529, 8.757, 7.409], [6.84, 10.244, 11.292], [0.458, 9.596, 8.781], [3.5, 6.407, 6.362], [6.899, 4.898, 13.253], [6.832, 5.11, 6.652], [0.654, 3.058, 7.833], [5.507, 4.121, 6.52], [6.838, 10.349, 9.665], [9.08, 8.512, 10.864], [8.209, 5.321, 9.123], [6.113, 8.684, 7.794], [2.433, 2.027, 9.642], [5.28, 4.221, 9.529], [7.375, 5.957, 10.341], [4.323, 5.068, 5.905], [1.306, 6.721, 14.196], [1.312, 8.946, 11.325], [2.088, 3.168, 11.986], [5.189, 3.599, 8.028], [0.898, 2.076, 9.099], [5.562, 2.706, 5.648], [5.716, 5.895, 13.832], [8.28, 10.356, 7.378], [6.887, 1.214, 11.934], [6.818, 10.139, 8.061], [4.544, 0.043, 5.258], [0.536, 0.286, 13.439], [3.189, 2.808, 10.846], [5.451, 9.553, 11.812], [9.559, 9.282, 9.526], [5.759, 1.071, 5.812], [3.595, 9.379, 7.409], [4.764, 7.042, 11.926], [5.854, 5.728, 9.777], [9.48, 6.137, 7.031], [4.375, 1.986, 11.565], [8.721, 3.647, 7.382], [3.735, 7.748, 5.4], [1.631, 9.085, 9.746], [0.486, 8.895, 5.775], [0.036, 2.523, 10.441], [7.941, 7.452, 10.43], [1.92, 6.02, 6.579], [4.563, 8.34, 8.213], [7.536, 5.389, 11.851], [1.916, 9.595, 5.33], [3.808, 4.167, 10.214], [0.292, 7.362, 5.205], [4.313, 8.517, 11.358], [5.926, 2.47, 11.752], [8.717, 0.44, 5.906], [3.476, 9.358, 5.78], [0.119, 4.393, 5.623], [10.071, 3.192, 6.617], [0.447, 2.915, 11.977], [9.642, 1.796, 5.905], [0.574, 0.648, 8.405], [2.785, 8.62, 11.92], [0.745, 10.347, 11.862], [6.171, 3.492, 12.971], [8.234, 5.179, 7.519], [8.206, 9.523, 11.774], [5.866, 0.78, 7.408], [6.538, 5.798, 23.178], [8.194, 4.688, 18.935], [4.789, 6.911, 22.887], [4.815, 2.79, 16.637], [6.537, 4.425, 24.65], [1.522, 4.48, 20.576], [1.291, 3.134, 24.278], [6.694, 5.456, 20.86], [3.04, 4.425, 24.649], [2.948, 7.641, 16.939], [8.29, 8.384, 24.274], [2.419, 8.599, 15.37], [1.292, 9.639, 22.691], [5.706, 7.841, 19.961], [8.106, 3.812, 20.722], [10.228, 0.414, 20.732], [3.038, 5.798, 23.175], [3.039, 9.675, 24.65], [10.039, 0.551, 23.174], [10.039, 4.427, 24.651], [3.04, 1.984, 24.704], [6.54, 7.234, 24.703], [4.197, 7.442, 18.467], [1.291, 4.389, 22.694], [9.79, 3.482, 18.23], [10.278, 3.463, 20.198], [6.354, 0.291, 21.077], [0.55, 9.681, 18.665], [8.339, 2.13, 19.252], [8.288, 4.389, 22.695], [8.29, 3.134, 24.277], [0.677, 5.986, 19.22], [10.039, 1.986, 24.702], [3.038, 7.234, 24.7], [4.789, 1.663, 22.887], [10.039, 7.237, 24.702], [9.131, 10.358, 16.562], [9.721, 5.743, 21.092], [7.764, 10.214, 18.6], [8.288, 9.639, 22.69], [-0.022, 1.69, 17.899], [4.959, 10.45, 18.94], [5.246, 2.829, 18.493], [3.148, 5.625, 21.059], [8.289, 6.914, 22.886], [6.181, 9.809, 14.893], [2.728, 2.257, 16.631], [7.12, 9.416, 16.808], [5.881, 0.78, 16.736], [6.298, 2.918, 20.76], [1.443, 9.575, 20.498], [6.539, 0.548, 23.177], [4.962, 5.6, 18.799], [3.026, 0.178, 21.084], [10.038, 9.677, 24.643], [1.29, 8.384, 24.274], [4.789, 9.636, 22.693], [1.291, 1.666, 22.887], [6.385, 1.276, 19.378], [4.709, 4.26, 20.4], [4.79, 4.387, 22.692], [6.54, 1.984, 24.703], [6.54, 9.675, 24.649], [4.79, 8.382, 24.276], [6.059, 7.924, 17.518], [8.289, 1.665, 22.886], [3.039, 0.548, 23.178], [6.984, 6.412, 18.986], [1.289, 6.914, 22.885], [4.76, 9.511, 20.632], [10.038, 5.799, 23.178], [4.79, 3.133, 24.276], [3.534, 4.503, 16.465], [0.23, 7.962, 20.737], [7.657, 4.641, 15.998], [2.967, 3.322, 20.047], [6.387, 3.78, 15.888], [10.119, 6.79, 20.01], [3.066, 8.41, 19.807], [9.638, 0.367, 18.904], [8.427, 8.352, 15.514], [3.882, 9.947, 15.831], [9.731, 10.059, 14.134], [4.404, 6.503, 13.34], [3.392, 5.345, 13.098], [7.41, 5.876, 16.799], [0.117, 1.854, 13.141], [3.9, 7.571, 14.234], [8.863, 3.809, 16.4], [1.176, 4.12, 17.502], [8.879, 7.253, 19.226], [2.234, 3.685, 16.526], [5.109, 0.256, 15.43], [4.763, 1.573, 14.765], [1.557, 3.916, 15.067], [-0.003, 7.943, 11.515], [9.61, 9.322, 15.534], [7.979, 4.968, 14.444], [0.432, 8.68, 15.88], [1.528, 5.076, 13.622]]}, "run_times": ["melt and quench of 2 cells with the learned potential PET-MAD, 64 runs (172 atoms): 2,113 to 5,304 s each on 4 vCPUs (AMD EPYC, Intel Xeon).", "r²SCAN relaxation, 128 runs (172 atoms): 117 to 1,075 s each on 16 vCPUs (AMD EPYC, Intel Xeon).", "HSE06 single point, 4 runs (172 atoms): 440 to 732 s each on 16 vCPUs (AMD EPYC, Intel Xeon)."]}